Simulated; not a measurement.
{"formula": "SrScNpO6", "space_group": "P-31c", "property": "band gap", "method": {"name": "HSE06, without phonons or spin–orbit coupling, but for the values that name the coupling", "program": "dft", "known_error": "In our three tests on gaps that end in an empty f level, HSE06 without spin–orbit coupling lay 0 to 1.1 eV above the measured optical gap."}, "notes": ["The change that spin–orbit coupling makes to the gap is from HSE06 made self-consistent with it."], "values": {"band_gap_eV": 3.14, "gap_type": "direct", "valence_top_at": "Γ", "conduction_bottom_at": "Γ", "least_direct_gap_eV": 3.14, "band_gap_with_spin_orbit_eV": 2.81, "least_direct_gap_with_spin_orbit_eV": 2.81}, "structure": {"cell": {"a": 5.551, "c": 10.326}, "sites": [["Sr", "2b", 0, 0, 0], ["Sc", "2c", "1/3", "2/3", 0.25], ["Np", "2d", "2/3", "1/3", 0.25], ["O", "12i", 0.0127, 0.3777, 0.6458]], "relaxed_in": "r²SCAN", "starting_structure": "a calculated one from the Alexandria database"}, "ground_state": {"method": "r²SCAN", "program": "dft", "energy_above_hull_meV_per_atom": 73, "band_gap_eV": 1.47, "band_gap_with_spin_orbit_eV": 1.2, "magnetic_order": "none"}, "run_times": {"this_property": ["HSE06 single point with band energies (18 atoms, 75 k-points, bands at 4 k-points): 2.2 min on 16 vCPUs (AMD EPYC).", "HSE06 single point (18 atoms, 18 k-points): 23 s on 16 vCPUs (AMD EPYC).", "HSE06+SOC single point (18 atoms, 18 k-points): 3.2 min on 16 vCPUs (AMD EPYC).", "Together these used 94 vCPU-minutes."]}}